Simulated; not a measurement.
{"property": "core-level binding energies and their shifts (XPS)", "surface": "bare Ta(110)", "species": "MeOH (methanol), adsorbed whole. Its O is bonded to 2 Ta of the surface.", "structure_from": "r²SCAN+rVV10 in our DFT code relaxed it, after a search with a learned potential. It's the lowest structure found in which the adsorbate stays whole, but the search also met a lower product of a reaction. In that functional it lies at -1.11 eV from the clean slab and the free adsorbate.", "series": ["Core levels after adsorption of water and the alcohols, ROH, on bare Ta(110), changing the group R", "Core levels after adsorption of MeOH on the close-packed faces of bare metals, changing the metal"], "slab": "The slab was cut from the bulk crystal, with 4 atomic layers. The lowest 2 are held at the bulk's places. Here its cell has 64 Ta, C, O and 4 H in all, on 1.23 nm², which makes 0.81 of the added species per nm².", "definition": "A binding energy is the energy that takes one electron out of that atom's core shell, with the other electrons relaxed and the nuclei held, as in the main line of an X-ray photoelectron spectrum (XPS). It counts from the Fermi level. For a shift from a gas, the clean face's work function is added. A shift is this line less the other, so that a positive one is a higher binding energy. Its initial-state part is the change in the depth of the shell's Kohn–Sham level without a hole, and its final-state part is the rest, which is negative where the hole is better screened. Satellites, multiplets and vibrations are left out.", "method": "Plane-wave PAW DFT in VASP 6.6.1, in r²SCAN, RPBE and PBEsol, all on that one structure, with a cutoff of 450 eV, real-space projectors, Gaussian smearing of 0.15 eV, a shifted 3×3 mesh, and the Coulomb kernel cut off across the vacuum. The PAW files are Ta_pv, C, O and H. Each energy is the difference of two self-consistent total energies, with and without the hole (ΔSCF). The hole is spherical and has no spin, and the rest of the core is frozen. The runs have no spin. The electron goes to the Fermi level. Our own classical correction, for a charge and its mirror image with the calculated dipole, takes out the repulsion of the hole's periodic images. Charges are Bader's, from critic2, and count the hole's own. They're only a rough guide to a shift, since a hole makes its atom's basin swell, and the border between two atoms of one element moves easily. So a species' gain of Bader electrons overstates what the hole draws from the slab, most of all where its atom is bonded to the surface. A bond here is a distance within about 0.4 Å of the sum of two covalent radii.", "scale": "The calculation gives only differences, so each functional is made to match one measured line of each element, which no shift depends on: O 1s at 539.9 eV in H2O gas (as given by Ozaki et al., 2016); C 1s at 290.84 eV in CH4 gas (as given by Wang and Chong, 2025); Ta 4f7/2 at 21.6 eV from the Fermi level in tantalum (as given by the X-Ray Data Booklet).", "known_errors": "Our lab check was on faces of metals, clean and with atoms or small molecules. r²SCAN missed 19 measured shifts of the substrate's own top atoms by 0.07 eV on average, or 20% of their mean size (RPBE by 0.06 eV and PBEsol by 0.06 eV), and by 0.1 at most, and had the right sign in 15 of the 15 of 0.2 eV or more. It missed 34 binding energies by 0.20 eV on average, or 0.05% (RPBE by 0.26 eV and PBEsol by 0.27 eV), and by 0.7 at most. In a change of those from one species or surface to another it missed by 0.29 eV, or 23% of the changes' mean size. That met our own marks. On the molecules by which we chose the PAW files, r²SCAN's shifts differed on average from those of all-electron PySCF, whose whole core relaxes, by 0.03 eV for O (2%; 8 molecules; 0.05 eV in the final-state part alone), 0.05 eV for C (1%; 10 molecules; 0.03 eV in the final-state part alone) and 0.19 eV for Ta (6%; 3 molecules; 0.07 eV in the final-state part alone). In tests on Al, Cu or Ru, a line moved by 0.02 eV on average and 0.07 at most with the holes twice as far apart, at the same coverage (6 holes, in PBEsol); by 0.01 eV on average and 0.02 at most with a finer k-mesh (6 holes, in PBEsol); by 0.04 eV on average and 0.14 at most with a cutoff of 600 eV and exact projectors (6 holes, in r²SCAN). At the top of a tall species the holes' distance moved one by 0.11 eV. No thicker slab of a metal was tested. No shift of a surface species from a free molecule was checked against measurements, and such a one also has the error of the face's vacuum level. The lines are for this coverage, and include the field of the species in the other cells. In three PBEsol tests outside metals, a quarter of the coverage moved a line by 0.14 to 0.37 eV, or 14 to 27% of the species' change to the vacuum level. A line also depends on its structure: bonds 0.02 Å shorter moved one molecule's Hf 4f by 0.22 eV.", "substrate": {"about": "Its own lines are of a hole in a supercell of 64 atoms of the bulk crystal, at the slab's calculated lattice. The scales' crystals have lattices of their own, so even a pure metal's line can differ a little from the one that sets its scale.", "binding_energy_eV": {"Ta 4f7/2": {"r²SCAN": 21.57, "RPBE": 21.57, "PBEsol": 21.57}}, "clean_face's_work_function_eV": {"r²SCAN": 4.89, "RPBE": 4.66, "PBEsol": 4.88}, "work_function_with_the_species_in_r²SCAN_eV": 4.13}, "lines": [{"line": "O 1s", "atom": "O1", "which_is": "O in MeOH, bonded to H and C, and to 2 Ta of the surface", "atoms_like_it_with_itself": 1, "bond_lengths_ang": {"H": [0.98], "C": [1.47], "surface Ta": [2.38, 2.4]}, "height_over_the_clean_face's_outermost_heavy_atom_ang": 1.9, "binding_energy_eV": {"r²SCAN": 533.81, "RPBE": 533.78, "PBEsol": 533.87}, "shifts": [{"from": "free MeOH's O bonded to H and C", "eV": {"r²SCAN": -0.4, "RPBE": -0.65, "PBEsol": -0.43}, "initial-state_part_in_r²SCAN_eV": 3.65, "final-state_part_in_r²SCAN_eV": -4.05}], "in_r²SCAN": {"bader_charge_without_and_with_the_hole_e": [-1.34, -0.99], "species'_gain_of_bader_electrons_with_the_hole": 0.62, "correction_for_the_hole's_images_already_included_eV": 0.0}}, {"line": "C 1s", "atom": "C2", "which_is": "C in MeOH, bonded to 3 H and O", "atoms_like_it_with_itself": 1, "bond_lengths_ang": {"H": [1.09, 1.09, 1.09], "O": [1.47]}, "height_over_the_clean_face's_outermost_heavy_atom_ang": 3.2, "binding_energy_eV": {"r²SCAN": 286.52, "RPBE": 286.41, "PBEsol": 286.36}, "shifts": [{"from": "free MeOH's C bonded to 3 H and O", "eV": {"r²SCAN": -1.1, "RPBE": -1.36, "PBEsol": -1.24}, "initial-state_part_in_r²SCAN_eV": 2.04, "final-state_part_in_r²SCAN_eV": -3.14}], "in_r²SCAN": {"bader_charge_without_and_with_the_hole_e": [0.36, -0.74], "species'_gain_of_bader_electrons_with_the_hole": 0.61, "correction_for_the_hole's_images_already_included_eV": -0.02}}, {"line": "Ta 4f7/2", "atom": "Ta3", "which_is": "surface Ta bonded to 10 Ta, and to O of the species", "atoms_like_it_with_itself": 2, "bond_lengths_ang": {"Ta": "2.80 to 3.39", "species O": [2.38]}, "height_over_the_clean_face's_outermost_heavy_atom_ang": 0.1, "binding_energy_eV": {"r²SCAN": 22.08, "RPBE": 22.06, "PBEsol": 22.07}, "shifts": [{"from": "the substrate's own line", "eV": {"r²SCAN": 0.52, "RPBE": 0.49, "PBEsol": 0.5}, "initial-state_part_in_r²SCAN_eV": 0.65, "final-state_part_in_r²SCAN_eV": -0.13}], "in_r²SCAN": {"bader_charge_without_and_with_the_hole_e": [0.06, -0.64], "correction_for_the_hole's_images_already_included_eV": 0.0}}], "agreement_of_the_functionals": {"shifts_whose_sign_they_agree_on": 3, "shifts_whose_sign_they_disagree_on": 0, "their_mean_span": "0.18 eV, or 26% of the shifts' mean size"}, "clean_face's_top_atoms'_binding_energies_in_r²SCAN_eV": ["Ta bonded to 10 Ta, 0.0 Å deep: 21.91", "Ta bonded to 14 Ta, 2.2 Å deep: 21.58"], "structure": {"about": "In Å, with z along the outward normal. The atoms with lines are numbered, and the rest of the species and the slab's nearest atoms follow.", "cell_ang": [[11.41, 0.0, 0.0], [-3.803, 10.757, 0.0], [0.0, 0.0, 21.0]], "atoms": ["O1 0.00 0.00 0.00", "C2 0.79 0.24 1.21", "Ta3 -0.38 1.40 -1.88", "H 0.41 1.13 1.70", "H 0.73 -0.64 1.84", "H 1.82 0.40 0.87", "H -0.94 -0.14 0.23", "Ta 0.59 -1.38 -1.88", "Ta -1.33 4.03 -1.93", "Ta 0.56 2.71 -4.18", "Ta -1.33 0.02 -4.15", "Ta -3.22 1.37 -1.94", "Ta -2.38 -1.35 -1.99", "Ta 2.56 1.36 -1.99", "Ta 1.50 4.04 -1.94", "Ta -2.28 2.70 -4.18", "Ta 1.52 0.00 -4.16"]}, "run_times": ["the ground state of a slab in VASP, in PBEsol and then RPBE and then r²SCAN (70 atoms): 1,932 s on 16 vCPUs (AMD EPYC).", "a core hole of a slab in VASP, in PBEsol and then RPBE and then r²SCAN, 3 runs (70 atoms): 2,191 to 2,961 s each on 16 vCPUs (AMD EPYC, Intel Xeon)."]}